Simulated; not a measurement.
{"formula": "La9Sn3C2", "space_group": "P-3m1", "property": "Mössbauer parameters", "of": {"nucleus": "119Sn"}, "method": {"name": "r²SCAN", "program": "dft", "known_error": "In our tests its isomer shifts missed 27 measured ones by 0.12 mm/s on average, and its splittings were typically a quarter off, and too large for tin(II)."}, "notes": ["The parameters are for atoms at rest. Velocities are for the γ ray of 23.87 keV. The splitting has the sign of eQVzz, for the excited level's tabulated quadrupole moment Q of −132 mb (Stone, IAEA, INDC(NDS)-0833, 2021). A site's number counts its element's sites in the structure's order.", "The hyperfine field rests on the calculated magnetic order, leaves out its orbital and dipolar parts, and isn't given as a value. At Sb in Pd₂MnSb it was 15% too large (Phys. Rev. C 13, OSTI 7362589).", "The isomer shift is against CaSnO₃ or SnO₂, from the density at the nucleus by a straight line that is fitted to the measured shifts of 27 sites. How well it ranks similar crystals hasn't been tested.", "Spin–orbit coupling is left out, which can move the gradients at and beside Sn. In our tests it moved some heavy elements' by next to nothing, and Bi's in Bi₂Se₃ by over half.", "The gradients are those of the magnetic state, whose order, uneven filling of the orbitals or slight distortion can give a site a gradient or an asymmetry that the structure's symmetry forbids.", "The remaining notes are on the crystal's structure and ground state.", "r²SCAN can give a metal moments that are too large, or that the real one lacks, and can choose the wrong order."], "caution": "The crystal's structure or ground state is in some doubt; see the notes after the results.", "values": {"sites": {"Sn1": {"isomer_shift_mm_per_s": 1.78, "quadrupole_splitting_mm_per_s": -0.07, "Vzz_1e21_V_per_m2": 0.84, "asymmetry": 0, "Vzz_axis": "along c", "contact_hyperfine_field_T": null}, "Sn2": {"isomer_shift_mm_per_s": 1.78, "quadrupole_splitting_mm_per_s": 0.07, "Vzz_1e21_V_per_m2": -0.84, "asymmetry": 0, "Vzz_axis": "along c", "contact_hyperfine_field_T": null}}, "mean_isomer_shift_mm_per_s": 1.78}, "structure": {"cell": {"a": 7.296, "c": 8.92}, "sites": [["La", "3e", 0.5, 0, 0], ["La", "6i", 0.1696, 0.8304, 0.3316], ["Sn", "1a", 0, 0, 0], ["Sn", "2d", "1/3", "2/3", 0.6663], ["C", "2d", "1/3", "2/3", 0.1803]], "relaxed_in": "r²SCAN", "starting_structure": "a calculated one from the Alexandria database"}, "ground_state": {"method": "r²SCAN", "program": "dft", "energy_above_hull_meV_per_atom": 0, "magnetic_order": "ferromagnetic", "kind_of_order_is_decided_in_this_method": false}, "notes_on_the_results": {"notes": ["At Sn1 the calculation gives a contact hyperfine field of −0.3 T, counted as positive along the crystal's net spin moment.", "At Sn2 the calculation gives a contact hyperfine field of −0.4 T, counted as positive along the crystal's net spin moment.", "By Löwdin's projections, Sn1's valence shell holds 1.41 s and 3.15 p electrons, of which the p orbital along the axis of Vzz holds 1.05 electrons, and the two across it 1.05 each on average; Sn2's valence shell holds 1.41 s and 3.13 p electrons, of which the p orbital along the axis of Vzz holds 1.05 electrons, and the two across it 1.04 each on average. These counts move charge from anions to cations, so they compare only between sites with like neighbours, and to about 0.03 electron. In our tests an imbalance of under 0.2 electron followed the gradient poorly. In a few test crystals an s electron was worth about +3.6 mm/s of shift, and a p electron −0.4.", "The remaining notes are on the crystal's structure and ground state.", "The magnetic order is undecided, since a rougher run with opposed spins, which are slight within the atomic spheres, ended near or below parallel spins and wasn't followed up."]}, "run_times": {"this_property": ["r²SCAN single point with electric field gradients, 2 runs (14 atoms, spin-polarised): 34 s (288 k-points) and 45 s (525 k-points) on 16 vCPUs (AMD EPYC).", "r²SCAN single point (14 atoms, 288 k-points, spin-polarised): 59 s on 16 vCPUs (AMD EPYC).", "Together these used 37 vCPU-minutes."]}}